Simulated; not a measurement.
{"material": "amorphous Sb₃₈Ge₂₀Te₂₃Se₁₉", "nominal_atomic_percent": {"Ge": 20.0, "Sb": 38.0, "Se": 19.0, "Te": 23.0}, "how_its_cells_were_made": "A learned potential (a NEP) cooled 6 melts of about 100 atoms (starting temperature 1200 K) at 0.7 to 2.1 K/ps, under 0.3 GPa, and another, PET-MAD, annealed them. VASP, in r²SCAN+rVV10 without spin, then relaxed each glass's atoms and volume at 0 K. The melts were cooled under a load, which was chosen to bring six trial glasses near their measured densities. So fast a quench leaves more disorder than a real glass has, and the composition may really crystallise or unmix.", "cell": "Number 6 of 6. One cell's values scatter about the glass's.", "atoms_in_the_cell": {"Ge": 20, "Sb": 38, "Se": 19, "Te": 23}, "structure": {"method": "A learned potential's quench, last relaxed in r²SCAN+rVV10 by our DFT code.", "cubic_cell_side_angstrom": 14.551, "positions_angstrom": {"Ge": [[3.44, 0.03, 6.78], [13.96, 4.7, 8.95], [6.56, 2.12, 9.29], [12.19, 11.91, 12.76], [11.09, 13.22, 4.9], [10.0, 0.86, 11.87], [10.86, 10.76, 5.15], [4.78, 3.58, 5.29], [4.82, 9.57, 4.35], [6.9, 12.1, 2.12], [12.45, 6.3, 12.07], [3.21, 12.28, 11.8], [3.03, 1.77, 12.24], [3.63, 6.59, 7.02], [10.43, 9.53, 10.27], [14.51, 5.67, 6.74], [10.73, 3.2, 11.15], [6.35, 4.92, 2.24], [5.49, 1.71, 0.32], [9.13, 0.35, 14.13]], "Sb": [[0.83, 4.34, 14.38], [4.87, 11.1, 8.37], [7.63, 4.53, 14.41], [7.6, 0.02, 10.87], [1.46, 5.14, 10.6], [3.46, 12.18, 5.23], [12.68, 11.68, 8.33], [10.74, 14.21, 7.35], [8.86, 7.28, 4.76], [0.55, 12.23, 5.41], [1.34, 9.63, 14.41], [0.57, 2.77, 12.03], [9.78, 6.32, 0.66], [8.78, 9.95, 6.64], [13.34, 9.85, 6.11], [8.2, 6.27, 10.54], [5.4, 10.92, 12.83], [10.11, 7.71, 12.24], [1.49, 8.25, 3.44], [12.75, 9.97, 2.6], [13.56, 1.4, 6.49], [13.29, 14.2, 3.73], [7.85, 8.58, 1.01], [9.86, 12.77, 1.12], [9.63, 5.48, 8.15], [8.29, 12.73, 7.6], [3.21, 13.07, 2.48], [0.97, 1.97, 1.48], [1.0, 3.43, 5.55], [2.5, 10.48, 9.95], [9.1, 12.04, 10.37], [6.46, 7.49, 3.23], [13.33, 7.16, 2.89], [9.26, 1.77, 6.1], [11.83, 2.2, 2.87], [3.56, 5.18, 13.95], [12.87, 12.99, 1.1], [4.91, 4.29, 7.93]], "Se": [[2.67, 7.54, 1.3], [12.24, 6.13, 9.7], [10.48, 8.46, 8.07], [14.08, 3.67, 3.13], [3.27, 0.65, 14.34], [6.83, 14.28, 13.37], [8.94, 2.77, 8.61], [10.14, 9.75, 3.07], [9.01, 2.27, 0.94], [4.72, 3.45, 12.26], [6.62, 11.31, 4.48], [11.63, 13.79, 11.1], [8.34, 3.91, 11.62], [4.12, 4.02, 1.66], [1.08, 10.68, 2.37], [7.57, 5.88, 6.59], [6.79, 3.41, 4.06], [11.59, 3.02, 5.59], [0.23, 6.92, 12.22]], "Te": [[1.38, 7.66, 7.76], [1.03, 12.44, 13.24], [9.6, 11.02, 13.28], [13.06, 10.08, 10.7], [5.69, 14.52, 2.64], [10.05, 5.07, 3.21], [9.33, 14.52, 3.51], [13.01, 9.02, 14.49], [6.32, 7.25, 13.65], [5.42, 8.64, 6.96], [3.29, 5.73, 4.56], [12.43, 6.73, 5.6], [0.58, 13.14, 8.11], [2.5, 2.94, 8.3], [3.69, 8.79, 11.97], [11.88, 4.19, 13.51], [13.12, 1.12, 0.11], [13.18, 2.21, 9.14], [3.69, 14.48, 10.46], [3.22, 1.53, 4.55], [4.57, 10.88, 1.25], [6.17, 0.67, 6.97], [6.86, 10.19, 10.27]]}}, "density": {"method": "The volume that VASP's r²SCAN+rVV10 gave after the learned potential's quench.", "known_error": "It was about 4% under the measured density in 32 chalcogenide glasses and films.", "g_per_cm3": 5.67}, "thermal_conductivity": {"method": "Calculated by the harmonic theory of Allen and Feldman, in r²SCAN+rVV10 without spin, by our plane-wave PAW DFT code. That relaxed the cell's atoms again at its volume, to 0.003 eV/Å, and found its force constants by perturbation theory, at 300 eV and Γ. They were interpolated to 4×4×4 wavevectors. The long-ranged forces of the Born charges are left out in this cell, where the filled and empty levels at that k-point, which may be a defect's, lie within 0.5 eV, and the levels there are smeared by 0.05 eV. A mode's diffusivity sums its couplings to the others by the heat flux, and we gave that sum's delta function a Gaussian's standard deviation of 0.32 meV, which is four spacings of the lower half of the modes. The modes have Bose–Einstein statistics, and the structure is frozen at every temperature. Anharmonicity, the long free paths of sound waves, any electrons' heat and a film's interfaces are left out.", "known_error": "It usually reads low, and it failed its check on changes. For about 35 chalcogenide glasses and films at room temperature, it gave a median of about 0.75 of the measured value, and 0.6 to 1.15 for eight in ten. Most bulk selenides read about 0.7, as did Ge₂Sb₂Te₅, the best-measured film, while one laboratory's films and two Te-rich glasses mostly read high. It followed the changes among bulk Ge–Ga–Se glasses, but among like tellurides it did worse than assuming none. Other temperatures are unchecked, and many such glasses soften or crystallise below 600 K.", "at_300_k_w_per_m_k": 0.169, "along_x_y_and_z_at_300_k_w_per_m_k": [0.146, 0.177, 0.183], "by_temperature_w_per_m_k": {"100 K": 0.157, "150 K": 0.164, "200 K": 0.167, "250 K": 0.168, "300 K": 0.169, "400 K": 0.17, "500 K": 0.17, "600 K": 0.17}}, "notes_on_the_results": {"remarks": ["1 of the 6 melts showed Bragg peaks at first, and ended amorphous only when cooled again, faster."]}, "run_times": ["r²SCAN+rVV10 relaxation, perturbation theory and Allen–Feldman sums in our DFT code (100 atoms): 1,139 s on 16 vCPUs (AMD EPYC)."]}